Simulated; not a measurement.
{"formula": "MgSb2O2(PO4)2", "space_group": "P1", "property": "Bader charges", "method": {"name": "r²SCAN, with Bader's analysis of the density", "program": "our DFT code", "known_error": "In our tests on over 100 crystals, our DFT code's and VASP's mean charges of an element differed by 0.01 e in the median, and by about 0.3 e at most, in perchlorates, where our DFT code's match a calculation with all the electrons."}, "notes": ["Sites are numbered by element in the order of the structure's list, and are given only where an element's atoms differ by 0.05 e or more.", "A Bader charge is not an oxidation state: in a salt it's usually smaller, and in an alloy it also counts how the atoms share the space.", "Our own script averages the atoms' charges, and gives any maximum of the density on a bond between two like atoms of a non-metal or metalloid to those atoms.", "The values leave out spin–orbit coupling.", "The remaining notes are on the crystal's structure and ground state.", "The gap in r²SCAN is typically 20 to 30% too narrow, by our tests."], "caution": "The crystal's structure or ground state is in some doubt; see the notes after the results.", "structure": {"cell": {"a": 5.412, "b": 5.403, "c": 7.944, "alpha": 105.78, "beta": 108.21, "gamma": 93.18}, "sites": [["Mg", "1a", 0, 0, 0], ["Sb", "1a", 0.2627, 0.5949, 0.7933], ["Sb", "1a", 0.2805, 0.6499, 0.3492], ["P", "1a", 0.5624, 0.2006, 0.0175], ["P", "1a", 0.9112, 1.0099, 0.5657], ["O", "1a", 0.017, 0.8879, 0.7267], ["O", "1a", 0.0559, 0.9284, 0.4254], ["O", "1a", 0.1518, 0.6816, -0.0003], ["O", "1a", 0.342, 0.5389, 0.5716], ["O", "1a", 0.3587, 0.2132, 0.1107], ["O", "1a", 0.5015, 0.3497, 0.87], ["O", "1a", 0.5719, 0.9079, 0.9093], ["O", "1a", 0.6156, 0.9263, 0.4713], ["O", "1a", 0.8485, 0.2858, 0.1429], ["O", "1a", 0.9533, 0.3065, 0.6511]], "relaxed_in": "r²SCAN", "starting_structure": "a calculated one from the Materials Project"}, "values": {"mean_charges_e": {"Mg": 1.77, "Sb": 2.64, "P": 3.88, "O": -1.48}, "charges_of_unlike_sites_e": {"Sb1": 3.11, "Sb2": 2.18, "O1": -1.56, "O2": -1.51, "O3": -1.31, "O4": -1.24, "O5": -1.6, "O6": -1.49, "O7": -1.52, "O8": -1.51, "O9": -1.59, "O10": -1.49}, "mean_basin_volumes_Å3": {"Mg": 5.3, "Sb": 13.8, "P": 2.9, "O": 16.9}}, "ground_state": {"method": "r²SCAN", "program": "our DFT code", "energy_above_hull_meV_per_atom": 125, "magnetic_order": "none"}, "notes_on_the_results": {"notes": ["The remaining notes are on the crystal's structure and ground state.", "Learned potentials relaxed some other structures of this formula and put them higher, and DFT didn't calculate them, so one may still be lower."]}, "run_times": {"this_property": ["Our DFT code, r²SCAN single point with Bader charges (15 atoms, 245 k-points): 21 s on 16 vCPUs (AMD EPYC)."]}}